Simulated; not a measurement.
{"formula": "ZnGa4Al", "space_group": "C2/c", "property": "optical response and colour of a metal", "method": {"name": "r²SCAN", "program": "dft", "known_error": "In our tests on 21 metals, its reflectance near 633 nm missed the measured one by 4 percentage points in the median, but by 19 to 28 in copper, TiN and AuAl₂, and in an earlier test by 38 in VN."}, "notes": ["The spectrum is that of independent particles, without local fields or spin–orbit coupling. The free electrons' damping isn't calculated, but taken as 0.1 eV. The transitions between bands are smeared by 0.1 eV, and their lifetimes, which would smooth peaks and dips, are left out.", "A reflectance is a flat surface's at normal incidence, and the colour is that of its mirror reflection in daylight. They and ε are means over polarisations. The film is free-standing and has that mean ε, and the sunlight is AM1.5G. The sphere is far smaller than the wavelength, and a value for a range is a mean over photon energy.", "The lowest plasmon is taken as the first energy at which ε₁ rises through zero with an ε₂ under 2, or under 5 if that zero is sharp. The strongest peak of energy loss can lie far higher. Over 8 eV ε₁ often grazes zero, so the plasmon can be many eV wide, and another zero could have counted. Its energy hasn't been tested against measurement."], "structure": {"cell": {"a": 5.532, "b": 14.583, "c": 5.642, "beta": 112.65}, "sites": [["Zn", "4e", 0, 0.1305, 0.25], ["Ga", "8f", 0.2512, 0.2903, 0.2581], ["Ga", "8f", 0.2614, 0.0276, 0.8074], ["Al", "4e", 0, 0.631, 0.25]], "relaxed_in": "r²SCAN", "starting_structure": "a calculated one from the Alexandria database"}, "values": {"unscreened_plasma_energy_of_free_electrons_eV": 9.18, "least_unscreened_plasma_energy_over_polarisations_eV": 8.47, "polarisation_of_plasmon_and_onset": "in the direction in which the crystal conducts best", "lowest_plasmon_eV": 13.85, "interband_onset_eV": null, "reflectance_percent": {"450 nm": 88, "550 nm": 88, "633 nm": 87, "650 nm": 87}, "permittivity_at_633_nm": {"ε1": -49, "ε2": 28}, "interband_ε2": {"0.5 eV": 183, "0.75 eV": 100, "1 eV": 65, "1.25 eV": 52, "1.5 eV": 46, "2 eV": 25, "3 eV": 7.9, "5 eV": 1.7}, "plasmonic_quality_−ε1/ε2_at_633_nm": 1.8, "colour_CIELAB": {"L*": 95, "a*": 0, "b*": 0, "C*": 0}, "sunlight_absorbed_by_an_opaque_piece_percent": 12, "daylight_through_a_10_nm_film_percent": 9, "width_of_hyperbolic_range_eV": 0.0, "absorption_of_a_small_sphere_in_water_um2_per_um3": {"400 to 700 nm": 3.5, "700 to 1350 nm": 1.1}, "mean_interband_ε2_from_800_to_2500_nm": 80}, "ground_state": {"method": "r²SCAN", "program": "dft", "energy_above_hull_meV_per_atom": 115, "magnetic_order": "none"}, "notes_on_the_results": {"notes": ["The free electrons' plasma energy is 9.18 eV (9.7 along b, 9.3 at 22° from c and 8.5 at 45° from a). The plasmon is given for light polarised in the direction in which the crystal conducts best. With the transitions between bands, the lowest plasmon lies at 13.85 eV, where that polarisation's ε₁ rises through zero and ε₂, with the free electrons' part, is 0.15.", "For light polarised in the direction in which the crystal conducts best, the ε₂ of the transitions between bands is already over 1 at 0.3 eV, the lowest energy that is looked at, so no onset is given. A clear window, in which it stays under 1 just above the plasmon, is looked for only where the plasmon lies under 5 eV.", "At 633 nm, depending on the polarisation, the reflectance runs from 84 to 91%, a contrast of 7 points.", "The absorption of a small sphere of it in water has no strong, clear peak between 0.5 and 5 eV, but rises to 37 μm² per μm³ by 5 eV. The sphere's plasmon needs ε₁ near −3.5 and a small ε₂."]}, "run_times": {"this_property": ["r²SCAN single point with independent-particle optics (12 atoms, 320 k-points, 132 bands, k·p interpolation between the k-points): 81 s on 16 vCPUs (AMD EPYC)."]}}